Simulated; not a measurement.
{"formula": "Sc2Mn3Ru", "space_group": "C2/m", "property": "surface energy and work function", "of": {"face": "(0 0 1)", "termination": "half a plane of Ru, with Sc at 0.53 Å beneath it as cut"}, "method": {"name": "r²SCAN on a slab", "program": "dft", "known_error": "In our r²SCAN tests on four faces of Fe and Ni, work functions were 0.25 to 1.0 eV too low, and Fe's mean surface energy matched measurement; other magnets' are untested."}, "notes": ["The slab was started in the crystal's magnetic order, and no other was tried at the face.", "The surface stress is rough: in our test on one face of a metal, it went from 0.8 to 1.9 N/m with the mesh and the thickness.", "The moments are sizes, for each element's outermost atoms, however deep those lie. Each is within a sphere whose radius is about 0.4 of its atom's shortest bond, so a change in that bond at the face changes the value by that alone.", "The cut leaves half of one plane on each side, and a face that ends in a whole plane can have very different values.", "The cut breaks 26.5 Sc–Mn (3.02 to 3.10 Å), 13.3 Mn–Ru (2.61 to 2.62 Å), 13.3 Sc–Ru (2.88 to 3.06 Å) and 13.3 Sc–Sc (3.09 to 3.16 Å) bonds per nm², for the two new faces together.", "The slab is bare and stoichiometric. A learned potential (PET-OMat) chose its cut and starting positions, from which r²SCAN relaxed it. A reconstruction may have been missed, and no other thickness was tried.", "The remaining notes are on the crystal's structure and ground state.", "r²SCAN can give a metal moments that are too large, or that the real one lacks, and can choose the wrong order.", "r²SCAN's large moments on Mn made several metals' volumes over 5% too large in our tests."], "structure": {"cell": {"a": 8.57, "b": 5.281, "c": 5.224, "beta": 124.06}, "sites": [["Sc", "4i", 0.3722, 0, 0.6222], ["Mn", "2a", 0, 0, 0], ["Mn", "4e", 0.25, 0.25, 0], ["Ru", "2c", 0, 0, 0.5]], "relaxed_in": "r²SCAN", "starting_structure": "a calculated one from the Alexandria database", "slab": {"atoms": 36, "thickness_A": 13.0, "surface_cell": {"a": 5.28, "b": 8.57, "gamma": 90.0}}}, "values": {"surface_energy_J_per_m2": 2.14, "work_function_eV": 3.12, "tensile_surface_stress_averaged_over_directions_N_per_m": 0.2, "outer_atoms_move_out_from_slab_middle_A": {"Ru": -0.21}, "moment_within_spheres_of_topmost_atoms_μB": {"Mn": {"least": 3.16, "greatest": 3.62}}, "their_moment_within_spheres_in_the_crystal_μB": {"Mn": 3.3}}, "ground_state": {"method": "r²SCAN", "program": "dft", "energy_above_hull_meV_per_atom": 3, "magnetic_order": "ferrimagnetic"}, "notes_on_the_results": {"notes": ["Another cut of this face gives 1.91 J/m², as the mean of its two sides."]}, "run_times": {"this_property": ["The learned potential PET-OMat, first guess at the structure, which DFT may not use (6 atoms): 10 s on 4 vCPUs (AMD EPYC).", "The learned potential PET-OMat, screening and relaxations of candidate slabs, 4 runs (at most 96 atoms): from 38 s (1 face) to 2.7 min (12 faces) on 16 vCPUs (AMD EPYC), summing to 4.8 min.", "r²SCAN relaxation in a fixed cell, 6 runs (spin-polarised, cell with vacuum): from 78 s (18 atoms, 64 k-points, 5 steps) to 4.4 min (36 atoms, 32 k-points, 6 steps) on 16 vCPUs (Intel Xeon), summing to 16 min.", "r²SCAN single point, 12 runs (spin-polarised): from 20 s (6 atoms, 1,815 k-points) to 5.0 min (36 atoms, 66 k-points, cell with vacuum) on 16 vCPUs, summing to 24 min.", "Together these used 12 vCPU-hours.", "These runs were for 6 cuts of its faces together."]}}